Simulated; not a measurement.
{"formula": "ZnGeP2", "space_group": "I-42d", "property": "piezoelectric response", "method": {"name": "r²SCAN, from the Berry phases and stresses of strained cells, the Born charges and the vibrations at Γ, at 0 K", "program": "dft", "known_error": "In our tests of r²SCAN on three crystals like wurtzite, d₃₃ was 2 to 20% from the measured one, and a soft crystal's coefficients, or those whose electrons' and atoms' parts largely cancel, can be much further off."}, "notes": ["The coefficients are the independent ones of one domain, in Voigt's notation, with x along a and y in the plane of a and b. e is for a held strain, and d for a free crystal.", "The remaining notes are on the crystal's structure and ground state.", "The gap in r²SCAN is typically 20 to 30% too narrow, by our tests."], "caution": "Some of these results are doubtful; see the notes after them.", "values": {"largest_longitudinal_e_C_per_m2": 0.07, "largest_longitudinal_d_pC_per_N": 0.5, "largest_shear_d_pC_per_N": 1.4, "size_of_hydrostatic_d_pC_per_N": 0.0, "largest_longitudinal_g_mV_m_per_N": 4.9, "largest_thickness_coupling_k2_percent": 0.0, "largest_shear_thickness_coupling_k2_percent": 0.1, "largest_clamped_film_e31f_C_per_m2": 0.1, "largest_harvesting_figure_GPa": 0.1, "e_C_per_m2": {"e14": -0.05, "e36": -0.1}, "d_pC_per_N": {"d14": -0.7, "d36": -1.4}, "elastic_constants_GPa": {"C11": 136, "C12": 57.8, "C13": 59.9, "C33": 136, "C44": 71.2, "C66": 70.1}}, "structure": {"cell": {"a": 5.447, "c": 10.73}, "sites": [["Zn", "4a", 0, 0, 0], ["Ge", "4b", 0, 0, 0.5], ["P", "8d", 0.2542, 0.25, 0.125]], "relaxed_in": "r²SCAN", "starting_structure": "a measured one from the Crystallography Open Database"}, "ground_state": {"method": "r²SCAN", "program": "dft", "energy_above_hull_meV_per_atom": 0, "magnetic_order": "none"}, "notes_on_the_results": {"notes": ["The longitudinal e is largest in size along (x, y, z) = (0.58, 0.58, 0.58), at −0.07 C/m². Of that, −0.72 comes from the electrons with the atoms held, and +0.65 from the atoms' shifts.", "A plate's most nearly longitudinal thickness vibration has a coupling k² of under 0.1%, however the plate is cut. A shear thickness vibration's k² is up to 0.1%, with the normal along (x, y, z) = (0.71, 0.00, 0.70).", "In a film that its substrate holds in the plane, the transverse coefficient e₃₁,f, which is the charge on its faces for a stretch in the plane, is up to 0.10 C/m² in size, with the film's normal along c. The harvesting figure e₃₁,f²/ε is up to 0.1 GPa, with the normal along c, where the film's relative permittivity is 12.4.", "In size, the largest longitudinal d is 0.5 pC/N, along (x, y, z) = (0.58, 0.58, 0.58). The largest voltage coefficient g of a plate with electrodes on its faces, which is d over the free crystal's permittivity, both along its normal, is 4.9 mV m/N, along (x, y, z) = (0.58, 0.58, 0.57). The largest shear coefficient of any cut is 1.4 pC/N in size, with the field along c, and the shear in the plane normal to the field. The crystal isn't polar, so an equal pressure on all sides gives no polarisation.", "The electrons' and the atoms' parts largely cancel, so e and the figures that follow from it are rough.", "The remaining notes are on the crystal's structure and ground state.", "Learned potentials relaxed some other structures of this formula and put them higher, and DFT didn't calculate them, so one may still be lower."]}, "run_times": {"this_property": ["r²SCAN DFPT Γ-point phonons, permittivity and Born charges with their ground state (8 atoms, 5×5×5 k-mesh, 6×6×6 k-mesh for the field's response in a reduced basis): 2.2 min on 16 vCPUs (Intel Xeon).", "r²SCAN single point with Berry-phase polarisation, 5 runs (8 atoms, 6×6×6 k-mesh): 15 to 33 s each on 4 vCPUs (AMD EPYC), summing to 2.0 min.", "Together these used 44 vCPU-minutes."]}}